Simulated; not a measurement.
{"material": "amorphous SiO₂/largely crystalline HfO₂ with an oxide layer of 75% W and 25% Yb", "family": "dipole layers between amorphous silica and largely crystalline hafnia", "design": {"dopant": "W", "codopant": "Yb", "share": 25}, "added_cations_1e14_per_cm2": {"W": 5.44, "Yb": 1.81}, "method": "Learned potentials made this structure. NEP89 quenched the two films, and PET-MAD relaxed them, and then, with every mass set to 25 u, melted the middle of the stack at 5000 K, held it at 3200 K for 4.5 ps, cooled it to 1400 K in 9 ps and then to 100 K, and relaxed it. r²SCAN in VASP at 420 eV (PAW, Γ point, dipole correction) then relaxed it for up to 12 steps, towards 0.12 eV/Å. Atoms tagged 0 stayed where the potentials put them, and those tagged 2 moved as one body. A threshold shift is the vacuum step of a blank, which is the same stack with a layer of HfO₂, less this stack's. The learned potential is poor for open 4f shells, so it melted Lu in place of Yb, and only the DFT relaxation tells the two apart. There Yb is trivalent, with its 4f electrons held in the core, so their levels are left out of the gap. Our DFT code has no PAW file of Eu, Gd or Yb with 4f in the core, so VASP calculated these cells. The undoped ones are our DFT code's.", "check_against_measurements": "This method missed its check: for six elements, differences between mean shifts were 0.32 V off, where 0.25 was allowed and predicting no change gives 0.44. That supports a large change's direction, and not its size. The other quantities are unchecked. No measured shift was compared for W. No measured shift was compared for Yb.", "limits": "There is no silicon channel, gate metal or fixed charge, and the layer was put at the interface by hand. The potentials have no explicit long-range electrostatics. PET-MAD's energies favour large dipoles more than r²SCAN's do, so it probably exaggerates differences between layers. The slab's free faces can set its gap. The melt's height is fixed by an assumed volume for each oxide, which the added thickness mostly repeats.", "note": "This is one small glass. Its step scatters from glass to glass by 0.6 to 1.2 V, depending on the layer, so only the mean of many is a prediction. A state's shares are of its weight inside VASP's PAW spheres, and another division would give other shares.", "zero_of_the_shifts": "The blank only adds HfO₂ to HfO₂, which should shift nothing, yet its vacuum step lies 0.26 ± 0.05 V from that of the stack with no layer, for an unknown cause. So the zero of these shifts is unsure by about that much, and those from the blank were mostly more negative than the measured ones. This layer's mean shift is negative from the blank and positive from the stack with no layer, so the calculation doesn't show which way it moves a threshold.", "threshold_shift_of_all_cells_V": {"mean": -0.183, "standard_error": 0.09, "cells": 126, "mean_from_the_stack_with_no_layer": 0.083}, "r2SCAN": {"vacuum_step_hafnia_less_silica_eV": -1.823, "slab_gap_eV": 3.049, "highest_filled_state_shares": {"O": 0.98, "Si": 0.01, "Hf": 0.01, "W": 0.0, "Yb": 0.0}, "lowest_empty_state_shares": {"O": 0.21, "Si": 0.0, "Hf": 0.09, "W": 0.69, "Yb": 0.01}, "threshold_shift_V": 0.796, "largest_force_left_eV_per_angstrom": 0.381, "dopants": {"W": {"effective_coordination_number": 4.67, "oxygen_bond_angstrom": 1.856, "share_of_its_oxygens_on_Si": 0.07, "share_of_its_oxygens_on_Hf": 0.72}, "Yb": {"effective_coordination_number": 5.52, "oxygen_bond_angstrom": 2.212, "share_of_its_oxygens_on_Si": 0.0, "share_of_its_oxygens_on_Hf": 0.67}}, "Si_O_Si_bridges": 45, "oxygens_on_one_Si": 6, "O_O_bonds": 0}, "structure_from_the_learned_potentials": {"cell_angstrom": [10.5, 10.5, 30.0], "elements": "O Si O Si O O O O O O Si O Si O O O O Si O Si O O O Si O O Si O O O O Si Si Si O O Si O Si O O O O O O O Si Si Si O Si O Si Si O Si O O O O Si O Si Si O O O O O O Si O O Hf O O O O O O O Hf O O Hf O O Hf Hf Hf Hf O O O O O Hf O O O O O Hf O Hf Hf Hf O Hf O Hf Hf O O O Hf O Hf Hf O O O O Hf O O O O O O Hf O O Hf O O Hf O O Hf Hf O O O W O O W O W O O W Yb Yb O O O O W O O O O W O O O O O O O O", "tags": "10001100010110110101101110011001111100011100111000100111100001000000010011211212221112221112221121211221212112211211211221221222211222112112221111111111111111111111111111111", "positions_angstrom": [[1.613, 3.481, 9.798], [8.499, 0.38, 6.286], [6.005, 5.307, 7.878], [9.253, 5.872, 6.821], [6.511, 9.176, 11.492], [9.004, 2.522, 10.796], [2.183, 1.842, 8.067], [8.112, 10.235, 7.729], [0.698, 2.908, 6.147], [6.256, 8.847, 8.96], [9.8, 2.844, 6.994], [9.269, 5.068, 9.913], [1.024, 2.09, 9.185], [5.594, 0.103, 7.26], [2.958, 4.016, 11.974], [6.928, 1.021, 12.508], [1.512, 9.627, 7.736], [6.275, 8.034, 10.36], [10.091, 1.973, 8.33], [9.052, 6.666, 9.712], [4.381, 3.772, 9.65], [7.318, 10.379, 5.274], [6.568, 0.77, 9.793], [2.971, 4.203, 10.344], [8.766, 10.456, 10.886], [7.854, 5.862, 5.989], [1.434, 7.113, 5.972], [0.552, 8.919, 12.66], [2.816, 8.394, 9.684], [1.994, 0.681, 5.706], [9.397, 4.352, 7.36], [0.571, 7.477, 11.964], [9.774, 1.177, 11.28], [1.846, 3.428, 13.045], [0.389, 3.855, 12.396], [4.881, 7.274, 10.797], [5.011, 2.874, 6.071], [5.503, 6.865, 5.771], [4.252, 7.87, 5.779], [7.572, 7.045, 10.303], [2.199, 7.166, 11.874], [0.695, 1.101, 10.441], [9.069, 6.907, 8.085], [4.816, 9.271, 5.063], [10.265, 7.421, 10.519], [2.903, 5.757, 9.905], [8.33, 3.972, 10.655], [2.5, 8.381, 8.127], [2.096, 2.129, 6.462], [8.59, 2.023, 6.264], [3.252, 7.146, 10.631], [5.71, 4.23, 5.49], [5.738, 3.947, 8.755], [9.719, 4.825, 12.954], [8.304, 4.593, 12.175], [7.179, 0.116, 11.182], [2.073, 1.856, 13.218], [1.685, 7.072, 7.591], [0.053, 6.23, 5.853], [9.991, 10.393, 5.98], [1.025, 9.971, 6.205], [6.948, 3.814, 9.83], [6.66, 10.376, 8.442], [6.28, 5.552, 6.277], [3.852, 8.416, 7.246], [5.303, 1.534, 5.189], [3.381, 3.003, 6.037], [5.571, 2.79, 7.616], [1.128, 8.597, 5.377], [7.663, 9.437, 14.142], [5.718, 0.02, 5.637], [2.946, 6.941, 5.286], [0.356, 2.055, 16.684], [1.198, 0.09, 13.542], [6.43, 9.233, 23.117], [9.863, 2.894, 19.179], [6.722, 5.484, 19.134], [6.427, 3.986, 23.118], [1.041, 7.527, 20.441], [8.18, 3.66, 24.929], [8.179, 8.912, 24.93], [4.677, 5.101, 23.412], [7.317, 5.872, 15.177], [4.838, 7.606, 20.018], [9.464, 7.056, 20.877], [9.928, 9.235, 23.114], [1.186, 1.218, 24.877], [8.178, 10.349, 23.404], [0.82, 7.846, 16.263], [3.233, 3.515, 21.005], [9.98, 0.107, 16.826], [9.931, 1.26, 22.923], [4.68, 1.218, 24.876], [2.926, 3.988, 23.119], [0.196, 6.042, 16.278], [9.545, 8.85, 19.847], [4.68, 10.348, 23.405], [6.576, 2.978, 19.109], [1.176, 3.658, 24.937], [4.746, 4.997, 21.353], [2.944, 1.947, 17.834], [6.429, 6.511, 22.927], [2.928, 7.764, 24.509], [9.398, 8.606, 16.125], [2.928, 2.511, 24.504], [1.445, 5.61, 19.31], [9.929, 2.514, 24.505], [5.926, 3.86, 16.469], [0.328, 4.115, 15.937], [1.174, 8.911, 24.931], [1.178, 5.099, 23.411], [6.133, 6.416, 20.831], [2.218, 7.0, 18.034], [2.931, 1.264, 22.917], [7.565, 7.928, 20.67], [5.221, 4.487, 18.247], [4.674, 3.658, 24.933], [6.52, 1.664, 20.724], [4.037, 7.83, 18.255], [9.932, 3.983, 23.118], [8.171, 1.221, 24.874], [1.533, 4.926, 21.188], [1.185, 6.471, 24.881], [1.177, 10.351, 23.404], [4.114, 9.334, 16.839], [2.933, 6.514, 22.924], [2.927, 9.239, 23.122], [9.928, 6.51, 22.927], [8.18, 6.47, 24.882], [8.174, 2.796, 21.11], [8.339, 4.079, 19.569], [6.427, 1.261, 22.918], [4.68, 8.908, 24.93], [6.429, 7.762, 24.509], [4.64, 2.164, 20.999], [7.063, 8.442, 17.943], [9.929, 7.766, 24.506], [2.622, 7.746, 15.213], [9.875, 5.754, 19.408], [6.426, 2.513, 24.502], [8.18, 5.1, 23.409], [4.679, 6.468, 24.886], [3.398, 4.468, 19.206], [8.122, 0.163, 21.161], [7.634, 9.422, 19.353], [3.265, 9.959, 13.768], [8.472, 0.84, 15.702], [1.358, 2.29, 18.377], [0.522, 0.594, 18.803], [7.201, 0.636, 14.358], [7.242, 2.747, 14.45], [1.677, 2.405, 20.225], [7.484, 4.128, 15.586], [9.87, 1.426, 20.734], [7.428, 7.936, 15.735], [9.389, 4.352, 14.492], [5.645, 0.341, 15.077], [2.845, 9.336, 19.405], [1.742, 4.066, 14.564], [1.123, 9.254, 19.71], [8.533, 0.152, 18.379], [10.042, 1.03, 12.859], [10.292, 6.362, 12.911], [4.846, 6.251, 17.43], [3.962, 8.946, 15.063], [0.95, 10.3, 21.2], [1.219, 4.147, 17.861], [5.413, 8.051, 14.656], [8.146, 5.445, 21.274], [6.127, 10.376, 19.705], [0.913, 10.049, 15.43], [0.636, 8.992, 17.876], [8.659, 3.962, 16.937]]}, "structure_after_r2SCAN": {"cell_angstrom": [10.5, 10.5, 30.0], "elements": "O Si O Si O O O O O O Si O Si O O O O Si O Si O O O Si O O Si O O O O Si Si Si O O Si O Si O O O O O O O Si Si Si O Si O Si Si O Si O O O O Si O Si Si O O O O O O Si O O Hf O O O O O O O Hf O O Hf O O Hf Hf Hf Hf O O O O O Hf O O O O O Hf O Hf Hf Hf O Hf O Hf Hf O O O Hf O Hf Hf O O O O Hf O O O O O O Hf O O Hf O O Hf O O Hf Hf O O O W O O W O W O O W Yb Yb O O O O W O O O O W O O O O O O O O", "tags": "10001100010110110101101110011001111100011100111000100111100001000000010011211212221112221112221121211221212112211211211221221222211222112112221111111111111111111111111111111", "positions_angstrom": [[1.621, 3.544, 9.756], [8.499, 0.38, 6.286], [6.005, 5.307, 7.878], [9.253, 5.872, 6.821], [6.539, 9.284, 11.512], [9.05, 2.612, 10.78], [2.183, 1.842, 8.067], [8.112, 10.235, 7.729], [0.698, 2.908, 6.147], [6.256, 8.871, 8.992], [9.8, 2.844, 6.994], [9.288, 5.151, 9.932], [1.033, 2.132, 9.174], [5.594, 0.103, 7.26], [3.014, 4.199, 11.907], [7.021, 1.215, 12.435], [1.512, 9.627, 7.736], [6.3, 8.102, 10.411], [10.091, 1.973, 8.33], [9.074, 6.747, 9.711], [4.377, 3.785, 9.624], [7.318, 10.379, 5.274], [6.592, 0.817, 9.765], [2.98, 4.287, 10.274], [8.806, 10.536, 10.886], [7.854, 5.862, 5.989], [1.434, 7.113, 5.972], [0.687, 9.063, 12.592], [2.836, 8.452, 9.682], [1.994, 0.681, 5.706], [9.397, 4.352, 7.36], [0.603, 7.618, 11.893], [9.801, 1.266, 11.276], [1.896, 3.653, 12.976], [0.435, 4.05, 12.325], [4.903, 7.343, 10.827], [5.011, 2.874, 6.071], [5.503, 6.865, 5.771], [4.252, 7.87, 5.779], [7.611, 7.131, 10.35], [2.201, 7.182, 11.824], [0.734, 1.168, 10.46], [9.069, 6.907, 8.085], [4.816, 9.271, 5.063], [10.298, 7.553, 10.45], [2.964, 5.836, 9.811], [8.341, 4.045, 10.647], [2.5, 8.381, 8.127], [2.096, 2.129, 6.462], [8.59, 2.023, 6.264], [3.283, 7.197, 10.61], [5.71, 4.23, 5.49], [5.738, 3.947, 8.755], [9.752, 4.997, 12.877], [8.315, 4.674, 12.168], [7.216, 0.214, 11.162], [2.119, 2.084, 13.15], [1.685, 7.072, 7.591], [0.053, 6.23, 5.853], [9.991, 10.393, 5.98], [1.025, 9.971, 6.205], [6.956, 3.857, 9.834], [6.66, 10.376, 8.442], [6.28, 5.552, 6.277], [3.852, 8.416, 7.246], [5.303, 1.534, 5.189], [3.381, 3.003, 6.037], [5.571, 2.79, 7.616], [1.128, 8.597, 5.377], [7.823, 9.761, 14.11], [5.718, 0.02, 5.637], [2.946, 6.941, 5.286], [0.54, 2.462, 16.594], [1.365, 0.281, 13.394], [6.687, 9.752, 22.963], [10.168, 3.413, 19.085], [6.983, 5.98, 18.992], [6.684, 4.505, 22.964], [1.277, 7.972, 20.314], [8.437, 4.179, 24.775], [8.437, 9.43, 24.776], [4.935, 5.619, 23.258], [7.519, 6.217, 15.108], [5.116, 8.059, 19.846], [9.724, 7.523, 20.723], [10.186, 9.753, 22.959], [1.443, 1.737, 24.723], [8.435, 10.868, 23.25], [1.07, 8.262, 16.175], [3.479, 4.041, 20.882], [10.203, 0.504, 16.724], [10.189, 1.778, 22.768], [4.937, 1.737, 24.722], [3.183, 4.506, 22.965], [0.427, 6.458, 16.071], [9.81, 9.333, 19.731], [4.937, 10.867, 23.25], [6.8, 3.489, 18.988], [1.434, 4.177, 24.783], [5.011, 5.511, 21.205], [3.182, 2.378, 17.626], [6.686, 7.029, 22.773], [3.185, 8.283, 24.354], [9.624, 8.997, 16.108], [3.185, 3.03, 24.35], [1.658, 6.05, 19.16], [10.186, 3.032, 24.351], [6.076, 4.253, 16.408], [0.465, 4.512, 15.868], [1.432, 9.43, 24.777], [1.436, 5.618, 23.257], [6.414, 6.901, 20.68], [2.429, 7.427, 17.914], [3.188, 1.783, 22.762], [7.835, 8.409, 20.56], [5.447, 4.99, 18.147], [4.932, 4.177, 24.778], [6.749, 2.189, 20.577], [4.251, 8.289, 18.124], [10.189, 4.502, 22.964], [8.429, 1.74, 24.72], [1.755, 5.4, 21.054], [1.442, 6.99, 24.726], [1.435, 10.869, 23.249], [4.352, 9.826, 16.797], [3.19, 7.033, 22.77], [3.184, 9.757, 22.968], [10.186, 7.029, 22.773], [8.438, 6.989, 24.728], [8.418, 3.277, 20.938], [8.595, 4.56, 19.394], [6.684, 1.78, 22.764], [4.937, 9.427, 24.776], [6.687, 8.281, 24.355], [4.896, 2.708, 20.896], [7.327, 8.937, 17.86], [10.186, 8.285, 24.352], [2.909, 8.212, 15.24], [10.1, 6.247, 19.225], [6.684, 3.032, 24.348], [8.438, 5.619, 23.255], [4.936, 6.986, 24.732], [3.628, 4.977, 19.082], [8.374, 0.646, 21.048], [7.886, 9.93, 19.277], [3.448, 10.256, 13.593], [8.66, 1.174, 15.619], [1.615, 2.739, 18.245], [0.789, 1.049, 18.706], [7.352, 0.972, 14.299], [7.326, 3.049, 14.397], [2.002, 2.877, 20.074], [7.64, 4.466, 15.512], [10.112, 1.906, 20.591], [7.66, 8.297, 15.714], [9.503, 4.567, 14.446], [5.762, 0.658, 15.008], [3.113, 9.75, 19.329], [1.816, 4.336, 14.464], [1.373, 9.723, 19.598], [8.794, 0.666, 18.294], [10.092, 1.154, 12.856], [10.256, 6.548, 12.826], [5.102, 6.733, 17.301], [4.254, 9.434, 14.994], [1.223, 10.802, 21.079], [1.486, 4.598, 17.707], [5.65, 8.417, 14.643], [8.41, 5.929, 21.126], [6.367, 10.897, 19.604], [1.09, 10.395, 15.295], [0.93, 9.474, 17.751], [8.802, 4.367, 16.911]]}, "run_times": ["melt and quench of 2 cells with the learned potential PET-MAD, 64 runs (173 atoms): 2,274 to 6,916 s each on 4 vCPUs (AMD EPYC, Intel Xeon).", "r²SCAN relaxation in VASP, 128 runs (173 atoms): 1,358 to 14,206 s each on 16 vCPUs (AMD EPYC, Intel Xeon).", "HSE06 single point in VASP, 4 runs (173 atoms): 2,264 to 3,886 s each on 16 vCPUs (AMD EPYC, Intel Xeon)."]}